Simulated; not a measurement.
{"formula": "C12H24Br2N6S3Zn", "space_group": "R3", "property": "electric field gradients and quadrupole couplings", "method": {"name": "r²SCAN+rVV10", "program": "dft", "known_error": "In our tests on 74 crystals, 83 quadrupole couplings of various elements lay typically 10% from the measured ones, and within 25% four times in five, though small ones can be far off."}, "notes": ["The gradients are for atoms at rest. Vzz is the tensor's principal value of largest size. A coupling is the size of eQVzz/h, for the isotope's tabulated quadrupole moment Q (Stone, IAEA, INDC(NDS)-0833, 2021). A site's number counts its element's sites in the structure's order.", "Our tests had no ²H, and no ¹⁴N in a molecule. Where water or a CH₃, NH₃ or NH₄ group turns, a measured coupling is an average, and can be far smaller.", "The remaining notes are on the crystal's structure and ground state.", "In a crystal of molecules, the gap in r²SCAN+rVV10 was typically 35 to 45% narrower than by G₀W₀ in our tests."], "structure": {"cell": {"a": 11.259, "c": 14.097}, "sites": [["N", "9b", 0.0111, 0.7615, 0], ["N", "9b", 0.1045, 0.7318, 0.4121], ["H", "9b", -0.0166, 0.3768, 0.8133], ["H", "9b", 0.0563, 0.6047, 0.1068], ["H", "9b", 0.0541, 0.4628, 0.6448], ["H", "9b", 0.0864, 0.203, 0.2615], ["H", "9b", 0.1673, 0.6895, 0.6236], ["H", "9b", 0.1766, 0.6868, 0.8389], ["H", "9b", 0.1974, 0.752, 0.4366], ["H", "9b", 0.2021, 0.7747, 0.0139], ["Zn", "3a", 0, 0, 0.6179], ["C", "9b", 0.0164, 0.5123, 0.6935], ["C", "9b", 0.0336, 0.6228, 0.3573], ["C", "9b", 0.0394, 0.4846, 0.7939], ["C", "9b", 0.088, 0.8735, 0.1901], ["S", "9b", 0.0904, 0.2322, 0.6478], ["Br", "3a", 0, 0, 0.4414], ["Br", "3a", 0, 0, 0.8695]], "relaxed_in": "r²SCAN+rVV10", "starting_structure": "a measured one from the Crystallography Open Database"}, "values": {"sites": {"N1": {"Vzz_1e21_V_per_m2": -7.61, "asymmetry": 0.4, "isotope": "14N", "quadrupole_coupling_size_MHz": 3.76, "highest_NQR_line_MHz": 3.2}, "N2": {"Vzz_1e21_V_per_m2": -7.49, "asymmetry": 0.33, "isotope": "14N", "quadrupole_coupling_size_MHz": 3.7, "highest_NQR_line_MHz": 3.08}, "H1": {"Vzz_1e21_V_per_m2": 2.83, "asymmetry": 0.06, "isotope": "2H", "quadrupole_coupling_size_MHz": 0.195, "highest_NQR_line_MHz": 0.15}, "H2": {"Vzz_1e21_V_per_m2": 3.46, "asymmetry": 0.18, "isotope": "2H", "quadrupole_coupling_size_MHz": 0.239, "highest_NQR_line_MHz": 0.19}, "H3": {"Vzz_1e21_V_per_m2": 2.63, "asymmetry": 0.07, "isotope": "2H", "quadrupole_coupling_size_MHz": 0.182, "highest_NQR_line_MHz": 0.14}, "H4": {"Vzz_1e21_V_per_m2": 2.92, "asymmetry": 0.05, "isotope": "2H", "quadrupole_coupling_size_MHz": 0.202, "highest_NQR_line_MHz": 0.154}, "H5": {"Vzz_1e21_V_per_m2": 3.18, "asymmetry": 0.2, "isotope": "2H", "quadrupole_coupling_size_MHz": 0.22, "highest_NQR_line_MHz": 0.176}, "H6": {"Vzz_1e21_V_per_m2": 2.87, "asymmetry": 0.06, "isotope": "2H", "quadrupole_coupling_size_MHz": 0.199, "highest_NQR_line_MHz": 0.152}, "H7": {"Vzz_1e21_V_per_m2": 3.42, "asymmetry": 0.19, "isotope": "2H", "quadrupole_coupling_size_MHz": 0.236, "highest_NQR_line_MHz": 0.188}, "H8": {"Vzz_1e21_V_per_m2": 2.59, "asymmetry": 0.07, "isotope": "2H", "quadrupole_coupling_size_MHz": 0.179, "highest_NQR_line_MHz": 0.138}, "Zn": {"Vzz_1e21_V_per_m2": 2.78, "asymmetry": 0.0, "isotope": "67Zn", "quadrupole_coupling_size_MHz": 8.19, "highest_NQR_line_MHz": 2.46}, "C1": {"Vzz_1e21_V_per_m2": 3.23, "asymmetry": 0.26}, "C2": {"Vzz_1e21_V_per_m2": 2.69, "asymmetry": 0.15}, "C3": {"Vzz_1e21_V_per_m2": 2.9, "asymmetry": 0.66}, "C4": {"Vzz_1e21_V_per_m2": 2.7, "asymmetry": 0.37}, "S": {"Vzz_1e21_V_per_m2": 21.5, "asymmetry": 0.43, "isotope": "33S", "quadrupole_coupling_size_MHz": 36.1, "highest_NQR_line_MHz": 18.6}, "Br1": {"Vzz_1e21_V_per_m2": 16.7, "asymmetry": 0.0, "Vzz_axis": "along c (towards a neighbouring Zn)", "isotope": "79Br", "quadrupole_coupling_size_MHz": 124, "highest_NQR_line_MHz": 62.2}, "Br2": {"Vzz_1e21_V_per_m2": -1.48, "asymmetry": 0.0, "Vzz_axis": "along c", "isotope": "79Br", "quadrupole_coupling_size_MHz": 11.1, "highest_NQR_line_MHz": 5.54}}}, "ground_state": {"method": "r²SCAN+rVV10", "program": "dft", "energy_above_hull_meV_per_atom": 180, "magnetic_order": "none"}, "notes_on_the_results": {"notes": ["By Löwdin's projections, Br1's p orbital along the axis of Vzz holds 1.82 electrons, and the two across it 1.93 each on average; Br2's p orbital along the axis of Vzz holds 1.90 electrons, and the two across it 1.88 each on average. These counts move charge from anions to cations, so they compare only between sites with like neighbours, and to about 0.03 electron. In our tests an imbalance of under 0.2 electron followed the gradient poorly."]}, "run_times": {"this_property": ["r²SCAN+rVV10 single point with electric field gradients (48 atoms, 81 k-points): 18 s on 16 vCPUs (Intel Xeon).", "r²SCAN+rVV10 single point (48 atoms, 81 k-points): 24 s on 16 vCPUs (Intel Xeon).", "Together these used 11 vCPU-minutes."]}}